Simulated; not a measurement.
{"reaction": "ScMe3 + NH3 → ScMe2(NH2) + CH4", "what": "Exchange of Me in trimethylscandium with NH3, in the gas", "ligands": {"Me": "methyl", "NH2": "amido"}, "about": "Each species is calculated as one uncharged molecule in vacuum, in its lowest form found, whatever its form in a real solid, liquid or vapour. Molecules are chosen to fill series, and some have never been made.", "series": ["Exchange of Me in MMe3 with NH3, in the gas", "Exchange of X in ScX3 with NH3, in the gas"], "method": {"program": "The DFT code, in Gaussian basis sets, with all electrons and scalar relativity (X2C).", "structures": "Shapes, conformers and spins were searched with the learned potential OrbMol-v2. The lowest few of each spin were then relaxed in PBE0-D3(BJ), which also gave the harmonic vibrations. That used x2c-TZVPPall on C and H, and the energies' basis on other atoms.", "energies": "Single points on those structures, each with a search for lower electronic states, in x2c-TZVPPall (quadruple zeta from K on) with added diffuse functions, and with no counterpoise correction. Open shells are unrestricted, and so is a singlet where that lowers it. Each species has the spin that is lowest in ωB97M-V, which is the main method. ωB97M(2) is a double hybrid.", "CCSD(T)": "On restricted Hartree–Fock orbitals, in x2c-TZVPPall, plus MP2's change on going to x2c-QZVPPall with added diffuse functions. Hf to Hg instead have cc-pwCVTZ-PP and cc-pwCVQZ-PP, with core potentials. The valence is correlated, with any shells just under it, and the rest is frozen. It isn't extrapolated to a complete basis.", "thermal_terms": "An ideal gas at 1 bar, of rigid rotors with PBE0-D3(BJ)'s unscaled harmonic vibrations. The entropy of modes under about 100 cm⁻¹ is damped by Grimme's formula. Only one conformer counts, so entropies and free energies of floppy molecules are rough. All the methods share these terms, and the spin–orbit shift.", "charges_and_bond_orders": "Intrinsic charges and spin populations come from the DFT code's own form of intrinsic atomic orbitals, and bond orders are Wiberg–Mayer indices in similar orbitals.", "spin_orbit_coupling": "Only degenerate radicals' first-order lowering is counted, from their PBE0 orbitals, or for a free atom from the DFT code's built-in PBE atom."}, "check_against_measurements": "This reaction counts as unchecked, as the check had too few cases like it. On 30 measured exchange enthalpies (nearly all the mean, per ligand, of replacing all of a centre's halides, methyls or hydrides with HF or water), ωB97M-V is off by a mean of 5 kJ/mol (11%), and passes the marks that were set beforehand.", "check_of_the_search": "Of 139 random reactions that were searched again, with 2.5 times the effort and other random starts, 0 of 263 species and 2 of 32 saddles came out over 4 kJ/mol lower. The largest fall in a barrier was 41 kJ/mol (13%). The reaction enthalpies moved by a mean of 0.1 kJ/mol (0.04%). That leaves out 1 whose repeat hadn't ended.", "products_less_reactants": {"enthalpy_at_298_K_kJ_per_mol": {"ωB97M-V": -126.7, "PBE0-D3(BJ)": -125.0, "r²SCAN-D4": -130.0, "ωB97M(2)": -131.5, "CCSD(T)": -131.2}, "agreement": "The 5 values agree on its sign. They span 6 kJ/mol, or 5% of ωB97M-V's.", "its_parts_kJ_per_mol": {"ωB97M-V electronic energy": -128.7, "spin–orbit shift": 0.0, "PBE0-D3(BJ) zero-point energy": 4.2, "heating to 298 K": -2.2}, "PBE0-D3(BJ)_entropy_at_298_K_J_per_mol_K": -30, "ωB97M-V_Gibbs_energy_at_1_bar_kJ_per_mol": {"298 K": -118, "500 K": -113, "700 K": -108}, "D3(BJ)_dispersion's_part_of_PBE0's_value_kJ_per_mol": 0.9}, "barrier": {"path": "One step, in the reactant's spin, in which one molecule of the co-reactant binds to the centre, and passes a hydrogen to the leaving ligand's donor atom. No other mechanism was searched, and one may be faster. Any complex of the two reactants isn't calculated here. Where a Lewis acid meets a base such as NH3 or H2O, the barrier from their complex can be higher by 100 kJ/mol or more.", "search": "It's the lowest found in 16 tries with the learned potential OrbMol-v2, refined in PBE0-D3(BJ). Only the potential's own saddle, which lies close by, was followed downhill to both sides.", "check_against_measurements": "This kind of step is unchecked, as the check had no such case. A check on 9 measured activation energies (of β-hydride elimination from alkyls of B, Al and Ga, and of the decay of SiH4, Si2H6 and GeH4) missed its marks, as only 5 gave a saddle in PBE0. With ωB97M-V added for such saddles, 9 of the same cases give one, and ωB97M-V is off by a mean of 10 kJ/mol (6.3%), and most on Si2H6, whose saddle lies under its products. Its changes between like molecules are 83% off, and too few are clear for a verdict.", "notes": ["The saddle lies below the separate reactants, which first bind to each other."], "from_the_separate_reactants_to_the_saddle_without_tunnelling": {"enthalpy_at_298_K_kJ_per_mol": {"ωB97M-V": -57.9, "PBE0-D3(BJ)": -72.3, "r²SCAN-D4": -78.7, "ωB97M(2)": -62.8, "CCSD(T)": -68.9}, "agreement": "The 5 values agree on its sign. They span 21 kJ/mol, or 36% of ωB97M-V's.", "its_parts_kJ_per_mol": {"ωB97M-V electronic energy": -51.9, "spin–orbit shift": 0.0, "PBE0-D3(BJ) zero-point energy": -0.1, "heating to 298 K": -5.9}, "PBE0-D3(BJ)_entropy_at_298_K_J_per_mol_K": -161, "ωB97M-V_Gibbs_energy_at_1_bar_kJ_per_mol": {"298 K": -10, "500 K": 22, "700 K": 54}, "D3(BJ)_dispersion's_part_of_PBE0's_value_kJ_per_mol": -9.0}, "saddle_in_PBE0-D3(BJ)": {"imaginary_wavenumber_cm⁻¹": 1313, "breaking": [{"bond": "N–H", "length_Å": 1.31, "order": 0.44}, {"bond": "Sc–C", "length_Å": 2.323, "order": 0.4}], "forming": [{"bond": "C–H", "length_Å": 1.473, "order": 0.4}, {"bond": "Sc–N", "length_Å": 2.116, "order": 0.57}], "moving_hydrogen's_intrinsic_charge_e": 0.25, "centre's_intrinsic_charge_e": 1.4, "atoms_Å": "Sc 0.000 0.000 0.000; C 1.709 -1.035 0.898; H 1.615 -1.101 1.990; H 2.671 -0.550 0.693; H 1.787 -2.067 0.531; C -0.202 2.183 0.768; H -1.187 1.967 1.207; H -0.199 3.250 0.538; H 0.555 2.032 1.550; C -1.891 -1.099 0.124; H -2.221 -1.222 1.164; H -1.791 -2.111 -0.290; H -2.714 -0.614 -0.414; N 0.347 1.174 -1.726; H 0.101 1.860 -0.637; H 1.259 1.422 -2.089; H -0.344 1.391 -2.433"}}, "rates": {"method": "Transition-state theory for this one path, with no tunnelling or recrossing, for a free precursor molecule in 100 Pa of the co-reactant. It's capped where the step or its reverse would outrun the collisions of hard spheres 5 Å across. Where the two bind by over about 90 kJ/mol, most of the precursor can be held as their complex, and reacts more slowly than this. It's the forward rate alone, in the high-pressure limit, so a small molecule at a reactor's pressure can be far slower, and a surface far faster. The rates aren't checked against measurements, and an error of 10 kJ/mol changes one 8-fold at 300 °C. The methods share their entropies, whose error can be tenfold too, and isn't in the spread.", "200 °C": "In every method it's at the cap that the reactants' meeting sets, 10^7.0 per s, so the energies don't limit it.", "300 °C": "In every method it's at the cap that the reactants' meeting sets, 10^7.0 per s, so the energies don't limit it.", "400 °C": {"log10_of_the_rate_per_s": {"ωB97M-V": 6.3, "PBE0-D3(BJ)": 6.9, "r²SCAN-D4": 6.9, "ωB97M(2)": 6.7, "CCSD(T)": 6.9}, "spread_across_methods_in_powers_of_ten": 0.6, "at the cap that the reactants' meeting sets": ["PBE0-D3(BJ)", "r²SCAN-D4", "CCSD(T)"], "in_ωB97M-V": {"set_by": "the saddle", "ΔH_kJ_per_mol": -56, "log10_of_the_prefactor_of_exp(−ΔH/RT)_per_s": 2.0}}}, "species": [{"species": "ScMe3", "name": "trimethylscandium", "formula": "C3H9Sc", "spin": "singlet", "starts_relaxed": {"by the learned potential": 16, "by DFT, until clearly higher": 1}, "in_PBE0-D3(BJ)": {"bonds_to_the_centre": [{"ligand": "Me", "count": 3, "distances_Å": {"Sc–C": 2.185}, "bond_order": 0.78, "relaxed_force_constant_N_per_m": 157, "ligand's_intrinsic_charge_e": -0.5}], "angles_degrees": {"C–Sc–C": [118]}, "centre's_charge_e": {"intrinsic": 1.49, "Bader": 1.93}, "dipole_moment_D": 1.62, "highest_filled_level_eV": -6.71, "orbital_gap_eV": 4.94, "zero_point_energy_kJ_per_mol": 261.0, "entropy_at_298_K_J_per_mol_K": 404, "strongest_harmonic_infrared_bands_[cm⁻¹,km/mol]": [[400, 91], [559, 310], [1148, 63], [3066, 67], [3084, 54]], "atoms_Å": "Sc 0.000 0.000 0.000; C 1.663 -1.226 0.710; H 1.302 -2.065 1.320; H 2.376 -0.663 1.323; H 2.235 -1.675 -0.113; C -0.073 2.093 0.621; H 0.455 2.246 1.571; H -1.098 2.460 0.754; H 0.408 2.763 -0.107; C -1.879 -1.005 -0.480; H -2.722 -0.564 0.068; H -1.855 -2.074 -0.237; H -2.137 -0.931 -1.546"}}, {"species": "NH3", "name": "ammonia", "formula": "H3N", "smiles": "N", "spin": "singlet"}, {"species": "ScMe2(NH2)", "name": "amidodimethylscandium", "formula": "C2H8NSc", "spin": "singlet", "starts_relaxed": {"by the learned potential": 24, "by DFT, until clearly higher": 1}, "in_PBE0-D3(BJ)": {"bonds_to_the_centre": [{"ligand": "Me", "count": 2, "distances_Å": {"Sc–C": 2.195}, "bond_order": 0.76, "relaxed_force_constant_N_per_m": 156, "ligand's_intrinsic_charge_e": -0.51}, {"ligand": "NH2", "count": 1, "distances_Å": {"Sc–N": 1.978}, "bond_order": 1.01, "relaxed_force_constant_N_per_m": 276, "ligand's_intrinsic_charge_e": -0.43}], "angles_degrees": {"C–Sc–C": [118], "C–Sc–N": [121]}, "centre's_charge_e": {"intrinsic": 1.46, "Bader": 1.97}, "dipole_moment_D": 1.38, "highest_filled_level_eV": -6.58, "orbital_gap_eV": 5.07, "zero_point_energy_kJ_per_mol": 238.4, "entropy_at_298_K_J_per_mol_K": 380, "strongest_harmonic_infrared_bands_[cm⁻¹,km/mol]": [[392, 47], [517, 200], [559, 172], [663, 218], [3064, 46]], "atoms_Å": "Sc 0.000 0.000 0.000; C 0.533 -0.959 1.901; H 0.467 -0.251 2.738; H -0.164 -1.774 2.141; H 1.542 -1.388 1.925; C -1.953 0.995 -0.144; H -2.073 1.755 0.640; H -2.138 1.493 -1.102; H -2.774 0.279 0.005; N 1.243 -0.033 -1.538; H 2.160 -0.461 -1.565; H 1.083 0.384 -2.447"}}, {"species": "CH4", "name": "methane", "formula": "CH4", "smiles": "C", "spin": "singlet"}], "run_times": ["search over shapes, conformers and spins, with the learned potential OrbMol-v2, 4 runs (4 to 13 atoms): 11 to 48 s each on 4 vCPUs (AMD EPYC).", "PBE0-D3(BJ) relaxations and vibrations, in the DFT code, 4 runs (4 to 13 atoms): 7 to 123 s each on 4 vCPUs (AMD EPYC).", "single points in four functionals, with PBE0's charges and bond orders, in the DFT code, 4 runs (4 to 13 atoms): 14 to 154 s each on 4 vCPUs (AMD EPYC).", "CCSD(T) in a triple-zeta basis, and MP2 in a quadruple-zeta one, in the DFT code, 3 runs (12 to 17 atoms): 39 to 101 s each on 16 vCPUs (AMD EPYC).", "CCSD(T) in a triple-zeta basis, and MP2 in a quadruple-zeta one, in the DFT code, 2 runs (4 to 5 atoms): 3 to 5 s each on 4 vCPUs (AMD EPYC).", "search for the saddle point, with the learned potential OrbMol-v2 (17 atoms): 180 s on 4 vCPUs (AMD EPYC).", "PBE0-D3(BJ) saddle search and vibrations, in the DFT code (17 atoms): 92 s on 8 vCPUs (AMD EPYC).", "single points in four functionals, with PBE0's charges and bond orders, in the DFT code (17 atoms): 102 s on 8 vCPUs (AMD EPYC)."]}